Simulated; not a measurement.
{"formula": "MnSiO3", "space_group": "C2/c", "property": "relaxed structure and ground state", "method": {"name": "optB88-vdW", "program": "VASP 6.6.1", "in_general": "The crystal is relaxed with density functional theory in VASP, a plane-wave PAW code, using optB88-vdW, a nonlocal van der Waals functional, with spin. DFT starts from a learned potential's guess (PET-MAD or PET-OMat) where that lies near the starting structure, and from the starting structure too where the guess goes far. A few collinear magnetic orders are tried wherever a moment survives, and the relaxation keeps the starting symmetry unless such an order lowers it. All this is at 0 K, for perfectly ordered crystals, without zero-point energy, spin–orbit coupling or a Hubbard U. VASP gives the energies, forces and stresses, and our own optimiser moves the atoms and the cell, with the stress corrected for the finite cutoff.", "caveats": ["This functional's exchange is a GGA's, which makes a magnetic insulator's gap far too narrow, or closes it. In our test rev-vdW-DF2 gave NiCl₂ 1.0 eV, where HSE06 gave 4.2."]}, "notes": ["This functional's exchange is a GGA's, which makes a magnetic insulator's gap far too narrow, or closes it. In our test rev-vdW-DF2 gave NiCl₂ 1.0 eV, where HSE06 gave 4.2."], "structure": {"cell": {"a": 9.93, "b": 9.39, "c": 5.333, "beta": 109.48}, "sites": [["Mn", "4e", 0, 0.1104, 0.25], ["Mn", "4e", 0, 0.7564, 0.25], ["Si", "8f", 0.1993, 0.4167, 0.2359], ["O", "8f", 0.1252, 0.0844, 0.6551], ["O", "8f", 0.1251, 0.2638, 0.1317], ["O", "8f", 0.1451, 0.4718, 0.4807]], "relaxed_in": "optB88-vdW", "starting_structure": "a measured one from the Crystallography Open Database", "before_relaxation": {"space_group": "P2_1/c", "cell": {"a": 9.627, "b": 9.179, "c": 5.298, "beta": 103.29}, "sites": [["Mn", "4e", 0.2465, 0.0181, 0.4757], ["Mn", "4e", 0.249, 0.6507, 0.4809], ["Si", "4e", 0.0498, 0.1646, 0.805], ["Si", "4e", 0.4569, 0.1615, 0.2431], ["O", "4e", 0.1017, 0.2106, 0.1166], ["O", "4e", 0.1226, 0.659, 0.768], ["O", "4e", 0.1294, 0.0185, 0.7544], ["O", "4e", 0.3709, 0.6587, 0.1921], ["O", "4e", 0.3794, 0.0058, 0.2156], ["O", "4e", 0.3976, 0.2367, 0.4846]]}}, "values": {"volume_Å3_per_atom": 11.72, "density_g_per_cm3": 3.71, "formation_energy_eV_per_atom": -2.401, "band_gap_eV": 1.94, "least_direct_gap_eV": 1.94, "magnetic_order": "antiferromagnetic", "net_spin_moment_μB_per_formula_unit": 0.0, "largest_atomic_spin_moment_μB": 4.08}, "measured": ["The calculation began from the structure of COD 1544671 (Tokonami et al., Mineralogical Journal 9, 424, 1979)."], "notes_on_the_results": {"notes": ["Relaxed MnSiO₃: space group C2/c, 20 atoms in the primitive cell, 11.72 Å³ per atom, 3.71 g/cm³", "The crystal began in space group P2_1/c with 40 atoms in the primitive cell, and ended within 0.03 Å of this higher symmetry.", "Neighbours: Mn1 has 6 O (2 at 2.12, 2 at 2.13 and 2 at 2.36 Å) [MnO₆ octahedron, uneven bonds, angles 78 to 100°]. Mn2 has 4 O (2 at 2.01 and 2 at 2.11 Å) [MnO₄, with angles of 90, 92, 95 and 169°]. Si has 4 O at 1.62 to 1.66 Å [SiO₄ tetrahedron, angles 107 to 115°]. O1 has 1 Si at 1.64 Å and 3 Mn (1 at 2.11, 1 at 2.12 and 1 at 2.36 Å). O2 has 1 Si at 1.62 Å and 2 Mn at 2.01 and 2.13 Å. O3 has 2 Si at 1.65 and 1.66 Å (138° apart). The shortest Mn–Mn distance is 2.95 Å, Si–Si 3.09 Å and Mn–Si 3.14 Å.", "DFT ends in this structure both from the starting structure and from a learned potential's guess.", "Formation energy: −2.401 eV per atom, from antiferromagnetic γ-Mn (space group I4/mmm, not its usual form), Si (space group Fd-3m) and O₂ molecules.", "Magnetism: antiferromagnetic, with no net moment. Spins are opposed in all of the Mn1–Mn2 pairs at 2.95 Å and in all at 3.32 Å. The moments within atomic spheres, whose radii are about 0.4 of each atom's shortest bond and so grow with it, are Mn2 ±3.88, Mn1 ±4.08 μB.", "This is the lowest state found from 40 collinear starts. On one structure close to the final one, rougher runs with fewer k-points give the states these energies in meV per Mn, by the share of pairs that are opposed: this order (all of Mn1–Mn2 at 2.95 Å, all at 3.32 Å and all of Mn2–Mn2 at 4.79 Å), −88; all of Mn1–Mn2 at 2.95 Å, all at 3.32 Å and none of Mn2–Mn2 at 4.79 Å, −87; all of Mn1–Mn2 at 2.95 Å, all at 3.32 Å and half of Mn2–Mn2 at 4.79 Å, −87; parallel, 0. With each relaxed and with the full k-points, this state lies 65 meV per Mn below parallel spins. The list leaves out further states, from −84 up.", "Band gap (optB88-vdW): 1.94 eV, direct. That is in the zone of the magnetic cell, which is twice as large as the crystal's primitive cell and folds its bands."]}, "run_times": {"this_calculation": ["The learned potential PET-OMat, first guess at the structure, which DFT may not use (40 atoms): 13 s on 4 vCPUs (Intel Xeon).", "VASP, optB88-vdW single point, 72 runs (spin-polarised): from 2.4 min (40 atoms, 12 k-points, light settings) to 29 min (80 atoms, 16 k-points, light settings) on 32 vCPUs, summing to 6.3 h.", "The learned potential PET-OMat, finite-difference Hessian to precondition DFT's relaxation, 16 runs (40 atoms): 13 to 18 s each on 4 vCPUs (AMD EPYC), summing to 4.2 min.", "VASP, optB88-vdW relaxation, 16 runs (40 atoms, spin-polarised): from 10 min (12 k-points, 3 steps) to 37 min (12 k-points, 9 steps) on 32 vCPUs, summing to 6.0 h.", "VASP, optB88-vdW single point with band energies (40 atoms, 54 k-points, bands at 85 k-points, spin-polarised): 33 min on 32 vCPUs (Intel Xeon).", "Together these used 413 vCPU-hours."]}}